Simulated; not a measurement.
{"formula": "Ba3SrNb2O9", "space_group": "P6_3/m", "property": "surface energy and band edges", "of": {"face": "(0 0 0 1)", "termination": "half a plane of Sr, with 3 O at 1.54 Å beneath it as cut"}, "method": {"name": "r²SCAN on a slab, with HSE06 for the band edges that are marked so", "program": "dft", "known_error": "In our tests on ten faces, ionisation energies were on average 0.4 eV off in HSE06 and 0.8 in r²SCAN, and up to 1.1 and 1.7 too low (MgO), and seven faces' affinities 0.3 and 0.4 eV off on average, and up to 0.9 and 1.2; the surface energy is untested."}, "notes": ["The cut leaves half of one plane on each side, and a face that ends in a whole plane can have very different values.", "The cut breaks 9.4 Sr–O (2.45 Å) bonds per nm², for the two new faces together.", "The slab is bare and stoichiometric. A learned potential (PET-OMat) chose its cut and starting positions, from which r²SCAN relaxed it, with its middle held. A reconstruction may have been missed.", "The remaining notes are on the crystal's structure and ground state.", "In a wide-gap oxide of Ti, V, Nb, Ta, Mo or W, the gap in r²SCAN is typically 0 to 15% below the measured edge of absorption, by our tests."], "structure": {"cell": {"a": 6.077, "c": 15.499}, "sites": [["Ba", "2a", 0, 0, 0.25], ["Ba", "4f", "1/3", "2/3", 0.122], ["Sr", "2b", 0, 0, 0], ["Nb", "4f", "1/3", "2/3", 0.654], ["O", "6h", 0.4754, 0.0425, 0.25], ["O", "12i", 0.1156, 0.354, 0.5993]], "relaxed_in": "r²SCAN", "starting_structure": "a measured one from the Crystallography Open Database", "slab": {"atoms": 120, "thickness_A": 31.0, "surface_cell": {"a": 6.08, "b": 10.53, "gamma": 90.0}}}, "values": {"surface_energy_J_per_m2": 0.83, "ionisation_energy_eV": 3.61, "electron_affinity_eV": -0.51, "ionisation_energy_hse06_eV": 4.33, "electron_affinity_hse06_eV": -0.86, "tensile_surface_stress_averaged_over_directions_N_per_m": 0.1, "outer_atoms_move_out_from_slab_middle_A": {"Sr": -0.25}}, "ground_state": {"method": "r²SCAN", "program": "dft", "energy_above_hull_meV_per_atom": 0, "magnetic_order": "none"}, "notes_on_the_results": {"notes": ["The slab's lowest empty level lies 1.1 eV below the crystal's conduction band. It isn't counted as a state of the face, since it is bound by under 0.7 eV, if at all, and so probably spreads into the vacuum."]}, "run_times": {"this_property": ["The learned potential PET-OMat, first guess at the structure, which DFT may not use (30 atoms): 8 s on 4 vCPUs (AMD EPYC).", "The learned potential PET-OMat, screening and relaxations of candidate slabs, 4 runs: from 1.8 min (at most 128 atoms, 1 face) to 10 min (at most 200 atoms, 2 faces) on 16 vCPUs, summing to 26 min.", "r²SCAN relaxation in a fixed cell (120 atoms, 3 k-points, cell with vacuum, 7 steps): 71 s on 16 vCPUs (AMD EPYC).", "r²SCAN single point (120 atoms, 4 k-points, cell with vacuum): 52 s on 16 vCPUs (AMD EPYC).", "r²SCAN single point, 2 runs: 26 s (30 atoms, 32 k-points) and 1.7 min (60 atoms, 16 k-points) on 4 vCPUs (Intel Xeon).", "r²SCAN relaxation in a fixed cell, 9 runs (cell with vacuum): from 30 s (60 atoms, 6 k-points, 7 steps) to 3.3 min (180 atoms, 3 k-points, 9 steps) on 16 vCPUs (AMD EPYC), summing to 15 min.", "r²SCAN single point, 11 runs (cell with vacuum): from 14 s (60 atoms, 4 k-points) to 2.1 min (180 atoms, 4 k-points) on 16 vCPUs (AMD EPYC), summing to 11 min.", "r²SCAN single point, 2 runs: 33 s (30 atoms, 40 k-points) and 40 s (60 atoms, 2 k-points, cell with vacuum) on 4 vCPUs (AMD EPYC).", "r²SCAN single point with band energies, 5 runs (cell with vacuum): from 91 s (90 atoms, 8 k-points, bands at 14 k-points) to 5.1 min (180 atoms, 4 k-points, bands at 11 k-points) on 16 vCPUs (AMD EPYC), summing to 16 min.", "r²SCAN single point with band energies, 2 runs (30 atoms, bands at 1 k-point): 17 s (18 k-points) and 18 s (32 k-points) on 4 vCPUs (AMD EPYC).", "HSE06 single point with band energies (30 atoms, 18 k-points, bands at 4 k-points): 29 s on 16 vCPUs (AMD EPYC).", "HSE06 single point, 3 runs (cell with vacuum): from 49 s (60 atoms, 2 k-points) to 4.1 min (120 atoms, 2 k-points) on 16 vCPUs (AMD EPYC), summing to 6.2 min.", "Together these used 21 vCPU-hours.", "These runs were for 5 cuts of its faces together."]}}